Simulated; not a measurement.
{"material": "TaB₂ on H-terminated diamond(001)", "family": "contacts to diamond", "design": {"semiconductor": "diamond", "face": "(001)", "contact": "TaB2", "termination": "H"}, "name": "TaB₂ on H-terminated diamond(001)", "semiconductor": "diamond", "semiconductor_face": "(001)", "contact": "TaB2", "contact_structure": "AlB₂ type", "contact_space_group": "P6/mmm", "spin": "none, so any magnetic order is left out", "terminating_element": "H", "segregated_element": null, "method": "Periodic cells of alternating semiconductor and contact, each with two interfaces and its own orientation of the contact, which takes the strain. The learned potential PET-MAD chose each cell's endings and arrangement. Our DFT code then relaxed all but the semiconductor's middle in r²SCAN (PAW, 480 eV). A barrier joins r²SCAN's Fermi level to the bulk's HSE06 band edges through the electrostatic potential in that middle, with spin–orbit coupling in the valence edge. It and the interface energy are means of the cell's two interfaces. The interface energy is against the bulk semiconductor and the strained contact, whose strain energy is the learned potential's, at the chemical potentials given, which are in the middle of any range that is left free, and against the pure element for any added atoms. That with no reservoir has each cell at the potentials that favour it least, of those that the two crystals allow. A relaxation has settled once its forces are under 0.12 eV/Å and the next step promises under 0.03 eV, or once they are under 0.35 eV/Å and two steps have gained under 0.03 eV.", "check_against_measurements": {"summary": "This method failed its comparison with measurements on such contacts. Against published hole barriers of 38 contacts on bare or terminated diamond, it was 0.62 eV off (root mean square), and 0.31 eV too high on average. The difference between two contacts or terminations was 0.66 eV off, which ties with the 0.67 eV of predicting none. Compounds and interface energies are unchecked. That comparison came before terminated faces were made to keep their order, and a rerun of most of those cases was no better. The calculated gap is 5.30 eV, against a measured 5.47 (as quoted by Baumann and Nemanich, Journal of Applied Physics 83, 2072, 1998). So these values are this method's, and aren't known to be a real contact's.", "properties": {}}, "notes": ["with one cell, the barrier is that of the arrangement found, and another search could give a different one", "every interface is clean and at 0 K; the search lets the outer 3 to 4 Å of each crystal mix, which for a reactive metal can take up most or all of the contact, as that may be only 11 Å thick", "the search is short and can miss the lowest arrangement, and the barriers have no image lowering or band bending", "the k-mesh is shifted to leave out the zone's centre, so states at a band's very edge aren't sampled; a negative barrier means that the Fermi level lies in the band, and its size is rough", "VASP supplied the band edges' small steps from the k-mesh to the true extrema, and the spin–orbit shift", "each face has one terminating atom for each of its outer atoms, and the search favoured arrangements that keep that layer on it under the contact"], "caution": "Some of these results are doubtful; see the notes after them.", "electron_barrier_eV": 4.94, "hole_barrier_eV": 0.35, "hse06_band_gap_eV": 5.3, "interface_energy_J_per_m2": 2.41, "interface_energy_with_no_reservoir_J_per_m2": 2.73, "values_are": "means over the cells", "cells_without_a_result": 0, "barrier_standard_error_eV": 0.14, "barrier_standard_error_is": "from the 0.14 eV by which such a contact's cells usually scatter", "chemical_potentials_against_the_elements_eV": {"C": 0.0, "Ta": -1.02, "B": -0.51}, "cells": [{"contact_face": "(10-10)", "contact_strains_percent": [3.1, -3.7], "area_angstrom2": 50.7, "formula": "C168H16B46Ta25", "electron_barrier_eV": 4.94, "hole_barrier_eV": 0.35, "interface_energy_J_per_m2": 2.41, "rough_electron_barriers_at_the_semiconductors_upper_and_lower_faces_from_the_field_in_its_middle_eV": [5.04, 4.85], "k_mesh": [4, 4, 1], "largest_force_eV_per_angstrom": 0.326, "relaxation_settled": true, "thickest_mixed_layer_angstrom": 0.0, "contact_atoms": 71, "contact_atoms_over_3.6_angstrom_from_the_semiconductors": 71, "structure_from_the_learned_potential": {"lattice_angstrom": [[5.035, 5.035, 0.0], [-5.035, 5.035, 0.0], [-3.229, 0.406, 37.923]], "species": ["B", "B", "B", "B", "B", "B", "B", "B", "B", "B", "Ta", "Ta", "Ta", "Ta", "Ta", "B", "B", "B", "H", "H", "H", "H", "H", "H", "H", "H", "C", "C", "C", "C", "C", "C", "C", "C", "C", "C", "C", "C", "C", "C", "C", "C", "C", "C", "C", "C", "C", "C", "C", "C", "C", "C", "C", "C", "C", "C", "C", "C", "C", "C", "C", "C", "C", "C", "C", "C", "C", "C", "C", "C", "C", "C", "C", "C", "C", "C", "C", "C", "C", "C", "C", "C", "C", "C", "C", "C", "C", "C", "C", "C", "C", "C", "C", "C", "C", "C", "C", "C", "C", "C", "C", "C", "C", "C", "C", "C", "C", "C", "C", "C", "C", "C", "C", "C", "C", "C", "C", "C", "C", "C", "C", "C", "C", "C", "C", "C", "C", "C", "C", "C", "C", "C", "C", "C", "C", "C", "C", "C", "C", "C", "C", "C", "C", "C", "C", "C", "C", "C", "C", "C", "C", "C", "C", "C", "C", "C", "C", "C", "C", "C", "C", "C", "C", "C", "C", "C", "C", "C", "C", "C", "C", "C", "C", "C", "C", "C", "C", "C", "C", "C", "C", "C", "C", "C", "C", "C", "C", "C", "C", "C", "C", "C", "C", "C", "H", "H", "H", "H", "H", "H", "H", "H", "B", "B", "B", "Ta", "Ta", "Ta", "Ta", "Ta", "B", "B", "B", "B", "B", "B", "B", "B", "B", "B", "Ta", "Ta", "Ta", "Ta", "Ta", "B", "B", "B", "B", "B", "B", "B", "B", "B", "B", "Ta", "Ta", "Ta", "Ta", "Ta", "B", "B", "B", "B", "B", "B", "B", "B", "B", "B", "Ta", "Ta", "Ta", "Ta", "Ta"], "cartesian_positions_angstrom": [[1.272, 2.134, -16.281], [2.31, 5.165, -16.28], [-1.715, 3.182, -16.251], [0.259, 9.154, -16.25], [-0.728, 6.168, -16.184], [1.79, 3.649, -15.399], [-4.268, 5.643, -15.396], [2.812, 6.691, -15.392], [-1.227, 4.667, -15.248], [-0.229, 7.665, -15.248], [-3.248, 3.65, -14.517], [0.899, 5.628, -14.493], [-2.356, 6.704, -14.492], [-0.191, 2.585, -14.485], [3.769, 4.712, -14.482], [1.788, 3.65, -13.681], [2.767, 6.754, -13.676], [-4.226, 5.582, -13.679], [-2.512, 3.785, -10.713], [0.01, 8.834, -10.717], [2.516, 3.792, -10.712], [0.009, 3.784, -10.712], [0.007, 6.276, -10.714], [0.004, 1.227, -10.713], [-2.522, 6.278, -10.713], [2.522, 6.281, -10.712], [-0.0, 9.26, -9.712], [-0.002, 0.805, -9.707], [-0.001, 4.225, -9.714], [-2.516, 4.222, -9.712], [0.003, 5.842, -9.712], [-2.515, 5.839, -9.713], [2.516, 4.226, -9.711], [2.516, 5.844, -9.712], [-3.775, 6.195, -8.901], [-1.258, 3.868, -8.9], [3.773, 6.199, -8.899], [3.774, 3.87, -8.902], [1.257, 3.869, -8.902], [-1.257, 6.196, -8.902], [-3.776, 3.868, -8.904], [1.258, 6.196, -8.9], [1.257, 2.515, -8.091], [-1.259, 2.516, -8.086], [-1.259, 7.55, -8.088], [1.255, 7.548, -8.091], [3.776, 5.033, -7.911], [-3.778, 5.03, -7.911], [-1.261, 5.033, -7.91], [1.26, 5.031, -7.911], [-0.0, 2.516, -7.162], [2.514, 7.55, -7.163], [-0.001, 7.55, -7.161], [-2.519, 7.552, -7.16], [2.518, 5.034, -7.059], [-0.001, 10.068, -7.061], [-2.52, 5.033, -7.06], [-0.0, 5.034, -7.062], [-0.001, 3.76, -6.223], [2.511, 3.762, -6.218], [2.514, 6.306, -6.221], [-0.002, 1.272, -6.223], [-0.003, 8.795, -6.221], [-2.522, 3.76, -6.224], [-0.003, 6.306, -6.22], [-2.521, 6.305, -6.221], [1.256, 6.308, -5.332], [1.256, 1.267, -5.335], [1.253, 3.762, -5.332], [-1.261, 1.268, -5.335], [-1.262, 8.797, -5.334], [1.256, 8.798, -5.334], [-1.262, 6.305, -5.334], [-1.263, 3.765, -5.338], [-3.776, 5.034, -4.449], [-1.258, 5.034, -4.45], [3.777, 5.032, -4.45], [1.258, 5.034, -4.45], [1.259, 2.514, -4.445], [1.259, 7.553, -4.439], [-1.258, 2.517, -4.446], [-1.26, 7.55, -4.443], [0.0, 0.0, -3.561], [0.0, 2.518, -3.561], [-2.518, 2.518, -3.561], [-2.518, 5.036, -3.561], [2.518, 2.518, -3.561], [2.518, 5.036, -3.561], [0.0, 5.036, -3.561], [0.0, 7.553, -3.561], [0.0, 1.259, -2.67], [0.0, 3.777, -2.67], [-2.518, 3.777, -2.67], [-2.518, 6.294, -2.67], [2.518, 3.777, -2.67], [2.518, 6.294, -2.67], [0.0, 6.294, -2.67], [0.0, 8.812, -2.67], [-3.777, 3.777, -1.78], [1.259, 1.259, -1.78], [-1.259, 1.259, -1.78], [-1.259, 3.777, -1.78], [-1.259, 6.294, -1.78], [3.777, 3.777, -1.78], [1.259, 3.777, -1.78], [1.259, 6.294, -1.78], [-3.777, 5.036, -0.89], [1.259, 2.518, -0.89], [-1.259, 2.518, -0.89], [-1.259, 5.036, -0.89], [-1.259, 7.553, -0.89], [3.777, 5.036, -0.89], [1.259, 5.036, -0.89], [1.259, 7.553, -0.89], [-2.518, 2.518, 0.0], [-2.518, 5.036, 0.0], [0.0, 0.0, 0.0], [0.0, 2.518, 0.0], [0.0, 5.036, 0.0], [0.0, 7.553, 0.0], [2.518, 2.518, 0.0], [2.518, 5.036, 0.0], [-2.518, 3.777, 0.89], [-2.518, 6.294, 0.89], [0.0, 1.259, 0.89], [0.0, 3.777, 0.89], [0.0, 6.294, 0.89], [0.0, 8.812, 0.89], [2.518, 3.777, 0.89], [2.518, 6.294, 0.89], [-1.259, 1.259, 1.78], [-1.259, 3.777, 1.78], [-3.777, 3.777, 1.78], [1.259, 1.259, 1.78], [1.259, 3.777, 1.78], [1.259, 6.294, 1.78], [-1.259, 6.294, 1.78], [3.777, 3.777, 1.78], [-1.259, 2.518, 2.67], [-1.259, 5.036, 2.67], [-3.777, 5.036, 2.67], [1.259, 2.518, 2.67], [1.259, 5.036, 2.67], [1.259, 7.553, 2.67], [-1.259, 7.553, 2.67], [3.777, 5.036, 2.67], [0.0, 0.0, 3.561], [0.0, 2.518, 3.561], [-2.518, 2.518, 3.561], [-2.518, 5.036, 3.561], [2.518, 2.518, 3.561], [2.518, 5.036, 3.561], [0.0, 5.036, 3.561], [0.0, 7.553, 3.561], [-0.008, 6.294, 4.45], [2.53, 6.293, 4.45], [-0.012, 1.259, 4.45], [-0.007, 8.812, 4.45], [2.527, 3.777, 4.451], [-0.008, 3.777, 4.449], [-2.505, 3.777, 4.449], [-2.501, 6.294, 4.45], [1.262, 1.258, 5.288], [1.261, 6.29, 5.293], [1.258, 3.772, 5.295], [-3.774, 3.772, 5.293], [3.776, 6.288, 5.395], [-1.255, 6.296, 5.395], [-1.257, 3.776, 5.392], [-1.257, 8.809, 5.388], [1.26, 7.55, 6.146], [-3.776, 5.035, 6.142], [1.26, 2.514, 6.148], [1.254, 5.032, 6.148], [-1.258, 2.515, 6.317], [3.773, 5.027, 6.322], [-1.256, 7.555, 6.321], [-1.254, 5.035, 6.321], [-4.941, 5.034, 7.131], [2.424, 7.553, 7.134], [0.094, 5.032, 7.142], [0.094, 2.513, 7.134], [2.426, 2.514, 7.134], [0.098, 7.551, 7.134], [-2.612, 5.038, 7.133], [2.418, 5.033, 7.135], [0.446, 1.256, 7.943], [2.065, 3.77, 7.946], [0.45, 6.294, 7.944], [-2.972, 6.294, 7.95], [0.447, 3.769, 7.947], [0.449, 8.812, 7.943], [2.066, 6.295, 7.946], [-2.967, 3.777, 7.945], [0.006, 1.261, 8.941], [0.017, 6.297, 8.944], [2.504, 3.769, 8.946], [-2.537, 6.287, 8.952], [0.018, 3.78, 8.951], [-2.53, 3.776, 8.944], [2.494, 6.294, 8.95], [0.021, 8.813, 8.948], [2.62, 5.985, 11.932], [-0.457, 7.159, 11.934], [-1.437, 4.054, 11.936], [0.542, 5.112, 12.748], [1.617, 8.025, 12.749], [-2.328, 6.032, 12.746], [-0.547, 2.074, 12.75], [3.598, 4.053, 12.773], [1.58, 3.032, 13.502], [-4.453, 5.071, 13.502], [2.576, 6.048, 13.65], [-0.416, 7.092, 13.65], [-1.437, 4.054, 13.655], [1.08, 1.535, 14.441], [2.069, 4.521, 14.507], [0.091, 8.619, 14.508], [-1.954, 2.538, 14.538], [-0.921, 5.568, 14.538], [-2.954, 4.57, 15.389], [-1.947, 7.574, 15.394], [0.08, 3.536, 15.389], [4.107, 5.567, 15.395], [1.08, 6.57, 15.408], [-1.942, 2.543, 16.31], [-0.934, 5.565, 16.31], [1.08, 1.536, 16.274], [0.073, 8.596, 16.296], [2.086, 4.547, 16.296], [-1.438, 4.054, 17.196], [-0.435, 7.079, 17.199], [1.584, 3.042, 17.195], [-4.459, 5.066, 17.195], [2.594, 6.065, 17.199], [-2.452, 6.072, 18.088], [3.599, 4.056, 18.087], [0.581, 5.059, 18.088], [-0.422, 2.039, 18.087], [1.58, 8.087, 18.087], [-1.438, 4.056, 18.984], [-0.435, 7.08, 18.982], [1.583, 3.044, 18.986], [-4.459, 5.068, 18.986], [2.594, 6.067, 18.982], [-0.935, 5.566, 19.87], [0.073, 8.598, 19.883], [2.085, 4.548, 19.884], [1.079, 1.538, 19.906], [-1.944, 2.545, 19.87], [-1.946, 7.576, 20.784], [4.105, 5.571, 20.783], [1.079, 6.573, 20.767], [0.076, 3.538, 20.788], [-2.953, 4.573, 20.788]]}, "structure_relaxed_in_r2scan": {"lattice_angstrom": [[5.035, 5.035, 0.0], [-5.035, 5.035, 0.0], [-3.226, 0.406, 37.895]], "species": ["B", "B", "B", "B", "B", "B", "B", "B", "B", "B", "Ta", "Ta", "Ta", "Ta", "Ta", "B", "B", "B", "H", "H", "H", "H", "H", "H", "H", "H", "C", "C", "C", "C", "C", "C", "C", "C", "C", "C", "C", "C", "C", "C", "C", "C", "C", "C", "C", "C", "C", "C", "C", "C", "C", "C", "C", "C", "C", "C", "C", "C", "C", "C", "C", "C", "C", "C", "C", "C", "C", "C", "C", "C", "C", "C", "C", "C", "C", "C", "C", "C", "C", "C", "C", "C", "C", "C", "C", "C", "C", "C", "C", "C", "C", "C", "C", "C", "C", "C", "C", "C", "C", "C", "C", "C", "C", "C", "C", "C", "C", "C", "C", "C", "C", "C", "C", "C", "C", "C", "C", "C", "C", "C", "C", "C", "C", "C", "C", "C", "C", "C", "C", "C", "C", "C", "C", "C", "C", "C", "C", "C", "C", "C", "C", "C", "C", "C", "C", "C", "C", "C", "C", "C", "C", "C", "C", "C", "C", "C", "C", "C", "C", "C", "C", "C", "C", "C", "C", "C", "C", "C", "C", "C", "C", "C", "C", "C", "C", "C", "C", "C", "C", "C", "C", "C", "C", "C", "C", "C", "C", "C", "C", "C", "C", "C", "C", "C", "H", "H", "H", "H", "H", "H", "H", "H", "B", "B", "B", "Ta", "Ta", "Ta", "Ta", "Ta", "B", "B", "B", "B", "B", "B", "B", "B", "B", "B", "Ta", "Ta", "Ta", "Ta", "Ta", "B", "B", "B", "B", "B", "B", "B", "B", "B", "B", "Ta", "Ta", "Ta", "Ta", "Ta", "B", "B", "B", "B", "B", "B", "B", "B", "B", "B", "Ta", "Ta", "Ta", "Ta", "Ta"], "cartesian_positions_angstrom": [[1.281, 2.136, -16.222], [2.297, 5.161, -16.222], [-1.716, 3.158, -16.202], [0.258, 9.174, -16.202], [-0.729, 6.166, -16.144], [1.789, 3.648, -15.354], [-4.273, 5.667, -15.352], [2.816, 6.665, -15.351], [-1.242, 4.654, -15.201], [-0.215, 7.678, -15.201], [-3.246, 3.648, -14.458], [0.89, 5.624, -14.465], [-2.348, 6.707, -14.465], [-0.204, 2.585, -14.428], [3.782, 4.711, -14.427], [1.788, 3.648, -13.641], [2.754, 6.767, -13.637], [-4.211, 5.566, -13.638], [-2.503, 3.797, -10.738], [0.009, 8.831, -10.736], [2.526, 3.802, -10.737], [0.011, 3.798, -10.737], [0.008, 6.283, -10.739], [0.005, 1.238, -10.739], [-2.515, 6.276, -10.732], [2.528, 6.277, -10.732], [0.002, 9.258, -9.728], [0.003, 0.811, -9.732], [0.005, 4.228, -9.731], [-2.515, 4.226, -9.732], [0.002, 5.848, -9.734], [-2.514, 5.848, -9.725], [2.52, 4.226, -9.73], [2.516, 5.845, -9.728], [-3.776, 6.208, -8.919], [-1.254, 3.871, -8.922], [3.779, 6.204, -8.921], [3.777, 3.867, -8.918], [1.261, 3.872, -8.917], [-1.253, 6.207, -8.92], [-3.773, 3.869, -8.916], [1.258, 6.207, -8.918], [1.259, 2.522, -8.113], [-1.261, 2.521, -8.118], [-1.258, 7.554, -8.113], [1.257, 7.554, -8.11], [3.779, 5.038, -7.927], [-3.774, 5.04, -7.926], [-1.258, 5.04, -7.928], [1.261, 5.04, -7.924], [-0.001, 2.517, -7.184], [2.519, 7.554, -7.18], [-0.002, 7.554, -7.182], [-2.518, 7.552, -7.184], [2.521, 5.037, -7.072], [0.003, 10.066, -7.073], [-2.516, 5.036, -7.072], [0.001, 5.038, -7.073], [-0.0, 3.762, -6.235], [2.525, 3.761, -6.235], [2.519, 6.31, -6.231], [0.004, 1.271, -6.236], [0.003, 8.793, -6.231], [-2.514, 3.763, -6.23], [0.001, 6.312, -6.232], [-2.509, 6.311, -6.233], [1.259, 6.314, -5.343], [1.264, 1.273, -5.346], [1.262, 3.766, -5.351], [-1.254, 1.273, -5.344], [-1.255, 8.796, -5.344], [1.262, 8.796, -5.344], [-1.255, 6.313, -5.34], [-1.256, 3.762, -5.342], [-3.776, 5.034, -4.46], [-1.259, 5.037, -4.461], [3.775, 5.033, -4.46], [1.26, 5.038, -4.462], [1.259, 2.522, -4.455], [1.258, 7.555, -4.448], [-1.26, 2.518, -4.451], [-1.257, 7.555, -4.447], [0.0, 0.0, -3.561], [0.0, 2.518, -3.561], [-2.518, 2.518, -3.561], [-2.518, 5.036, -3.561], [2.518, 2.518, -3.561], [2.518, 5.036, -3.561], [0.0, 5.036, -3.561], [0.0, 7.553, -3.561], [0.0, 1.259, -2.67], [0.0, 3.777, -2.67], [-2.518, 3.777, -2.67], [-2.518, 6.294, -2.67], [2.518, 3.777, -2.67], [2.518, 6.294, -2.67], [0.0, 6.294, -2.67], [0.0, 8.812, -2.67], [-3.777, 3.777, -1.78], [1.259, 1.259, -1.78], [-1.259, 1.259, -1.78], [-1.259, 3.777, -1.78], [-1.259, 6.294, -1.78], [3.777, 3.777, -1.78], [1.259, 3.777, -1.78], [1.259, 6.294, -1.78], [-3.777, 5.036, -0.89], [1.259, 2.518, -0.89], [-1.259, 2.518, -0.89], [-1.259, 5.036, -0.89], [-1.259, 7.553, -0.89], [3.777, 5.036, -0.89], [1.259, 5.036, -0.89], [1.259, 7.553, -0.89], [-2.518, 2.518, 0.0], [-2.518, 5.036, 0.0], [0.0, 0.0, 0.0], [0.0, 2.518, 0.0], [0.0, 5.036, 0.0], [0.0, 7.553, 0.0], [2.518, 2.518, 0.0], [2.518, 5.036, 0.0], [-2.518, 3.777, 0.89], [-2.518, 6.294, 0.89], [0.0, 1.259, 0.89], [0.0, 3.777, 0.89], [0.0, 6.294, 0.89], [0.0, 8.812, 0.89], [2.518, 3.777, 0.89], [2.518, 6.294, 0.89], [-1.259, 1.259, 1.78], [-1.259, 3.777, 1.78], [-3.777, 3.777, 1.78], [1.259, 1.259, 1.78], [1.259, 3.777, 1.78], [1.259, 6.294, 1.78], [-1.259, 6.294, 1.78], [3.777, 3.777, 1.78], [-1.259, 2.518, 2.67], [-1.259, 5.036, 2.67], [-3.777, 5.036, 2.67], [1.259, 2.518, 2.67], [1.259, 5.036, 2.67], [1.259, 7.553, 2.67], [-1.259, 7.553, 2.67], [3.777, 5.036, 2.67], [0.0, 0.0, 3.561], [0.0, 2.518, 3.561], [-2.518, 2.518, 3.561], [-2.518, 5.036, 3.561], [2.518, 2.518, 3.561], [2.518, 5.036, 3.561], [0.0, 5.036, 3.561], [0.0, 7.553, 3.561], [-0.008, 6.294, 4.451], [2.528, 6.294, 4.449], [-0.006, 1.26, 4.45], [-0.012, 8.812, 4.452], [2.528, 3.776, 4.452], [-0.012, 3.776, 4.449], [-2.51, 3.777, 4.448], [-2.51, 6.296, 4.451], [1.26, 1.256, 5.294], [1.261, 6.294, 5.288], [1.257, 3.776, 5.287], [-3.776, 3.776, 5.289], [3.779, 6.296, 5.386], [-1.259, 6.299, 5.39], [-1.261, 3.778, 5.388], [-1.26, 8.813, 5.395], [1.257, 7.552, 6.141], [-3.774, 5.032, 6.145], [1.26, 2.517, 6.142], [1.265, 5.035, 6.14], [-1.258, 2.517, 6.321], [3.778, 5.041, 6.322], [-1.259, 7.555, 6.327], [-1.26, 5.039, 6.322], [-4.946, 5.033, 7.135], [2.427, 7.555, 7.131], [0.093, 5.035, 7.129], [0.09, 2.518, 7.133], [2.428, 2.52, 7.135], [0.091, 7.555, 7.135], [-2.607, 5.034, 7.138], [2.43, 5.037, 7.134], [0.442, 1.258, 7.945], [2.072, 3.779, 7.944], [0.45, 6.295, 7.94], [-2.966, 6.296, 7.943], [0.448, 3.778, 7.94], [0.444, 8.812, 7.951], [2.077, 6.296, 7.945], [-2.967, 3.775, 7.947], [0.008, 1.269, 8.951], [0.021, 6.302, 8.946], [2.51, 3.774, 8.947], [-2.534, 6.287, 8.95], [0.023, 3.789, 8.948], [-2.536, 3.772, 8.952], [2.502, 6.294, 8.952], [0.018, 8.815, 8.959], [2.634, 5.971, 11.906], [-0.473, 7.173, 11.906], [-1.437, 4.054, 11.91], [0.556, 5.117, 12.695], [1.606, 8.027, 12.696], [-2.336, 6.03, 12.734], [-0.538, 2.078, 12.734], [3.599, 4.054, 12.728], [1.594, 3.048, 13.47], [-4.468, 5.06, 13.47], [2.572, 6.074, 13.62], [-0.41, 7.07, 13.62], [-1.437, 4.054, 13.622], [1.081, 1.537, 14.413], [2.068, 4.545, 14.471], [0.093, 8.599, 14.471], [-1.945, 2.542, 14.491], [-0.929, 5.567, 14.491], [-2.962, 4.559, 15.368], [-1.948, 7.576, 15.367], [0.088, 3.55, 15.368], [4.109, 5.568, 15.367], [1.081, 6.572, 15.4], [-1.944, 2.542, 16.277], [-0.93, 5.567, 16.277], [1.081, 1.536, 16.258], [0.072, 8.595, 16.266], [2.089, 4.549, 16.266], [-1.437, 4.054, 17.187], [-0.437, 7.076, 17.195], [1.586, 3.044, 17.189], [-4.46, 5.064, 17.189], [2.598, 6.068, 17.195], [-2.463, 6.056, 18.082], [3.599, 4.054, 18.083], [0.596, 5.05, 18.082], [-0.411, 2.053, 18.082], [1.565, 8.094, 18.082], [-1.437, 4.054, 18.978], [-0.437, 7.076, 18.97], [1.586, 3.044, 18.976], [-4.46, 5.065, 18.976], [2.598, 6.068, 18.97], [-0.93, 5.567, 19.887], [0.072, 8.595, 19.898], [2.089, 4.549, 19.898], [1.081, 1.537, 19.907], [-1.944, 2.541, 19.887], [-1.948, 7.576, 20.798], [4.109, 5.568, 20.797], [1.08, 6.572, 20.765], [0.087, 3.549, 20.796], [-2.962, 4.559, 20.796]]}}], "notes_on_the_results": {"notes": ["at hole barriers under 0.59 eV the Fermi level is inside r²SCAN's own valence band, whose holes may hold the barrier up", "the search could add or remove atoms at the chemical potentials given, as if from a reservoir, and the interface energy includes what that gained; had the two crystals been their only source, with pure elements left over, the same cells would give 2.73 J/m², or less if those elements reacted in turn"]}, "run_times": ["structure search with the learned potential PET-MAD, 3 runs (202 to 274 atoms): 1,840 to 2,426 s each on 16 vCPUs (AMD EPYC).", "r²SCAN relaxation in our DFT code (255 atoms): 545 s on 16 vCPUs (Intel Xeon).", "r²SCAN single point in our DFT code (255 atoms): 422 s on 16 vCPUs (AMD EPYC)."]}